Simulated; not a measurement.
{"formula": "CeZnF6", "space_group": "R-3", "property": "refractive index and optical absorption", "method": {"name": "r²SCAN by independent particles, moved to HSE06's gap, without excitons, local fields, phonons or spin–orbit coupling", "program": "dft", "known_error": "In our tests on 54 crystals with direct gaps over 1.2 eV, it missed the refractive index measured below the gap by 3% on average, while Abbe numbers were about a quarter too high, and absorption near the edge was often only half the measured."}, "notes": ["r²SCAN misplaces the f levels of Ce, so the transitions from or to them are unreliable.", "The onsets share the error of HSE06's gap. In our three tests on gaps that end in an empty f level, HSE06 without spin–orbit coupling lay 0 to 1.1 eV above the measured optical gap.", "Coordinates of k are in the reciprocal axes of the conventional cell.", "The remaining notes are on the crystal's structure and ground state.", "The gap of a halide in r²SCAN is typically 25 to 35% too narrow, by our tests."], "caution": "Some of these results are doubtful; see the notes after them.", "values": {"refractive_index_at_long_wavelengths": 1.56, "electronic_permittivity": 2.44, "refractive_index_at_589_nm": 1.59, "refractive_index_at_589_nm_by_polarisation": {"across c": 1.58, "along c": 1.6}, "birefringence_at_long_wavelengths": 0.013, "birefringence_at_589_nm": 0.015, "abbe_number": 31, "onset_of_direct_absorption_at_1_per_μm_eV": 4.79, "onset_above_band_gap_eV": 0.25, "onset_of_direct_absorption_at_10_per_μm_eV": 4.92, "direct_absorption_at_589_nm_per_μm": 0, "efficiency_of_an_ideal_solar_cell_0.5_μm_thick_by_direct_absorption_percent": 0.0}, "structure": {"cell": {"a": 5.422, "c": 14.686}, "sites": [["Ce", "3a", 0, 0, 0], ["Zn", "3b", 0, 0, 0.5], ["F", "18f", 0.0157, 0.3868, 0.2471]], "relaxed_in": "r²SCAN", "starting_structure": "a calculated one, made by putting other elements into a structure from the Materials Project or the Crystallography Open Database and relaxing it with the learned potential PET-OMat"}, "ground_state": {"method": "r²SCAN", "program": "dft", "energy_above_hull_meV_per_atom": 37, "magnetic_order": "none"}, "notes_on_the_results": {"notes": ["Every transition is moved up by 2.10 eV, which makes the least direct gap 4.54 eV, as in HSE06. That is also its band gap.", "The transition across r²SCAN's least direct gap, at the zone-boundary point k = (0.5, 0, 0.5), is forbidden or nearly so: its Kane energy 2|p|²/m is under 0.01 eV. No transition at that point up to 3.0 eV higher has a mean Kane energy of 1 eV.", "The polarisations' onsets lie close together: their spread, from where one reaches 1 per μm to where all do, is 0.03 eV.", "Up to 12 eV, the mean ε₂, smoothed by 0.1 eV, has 6 peaks, of which the lowest in energy and the most prominent are 2.6 at 5.3 eV, 2.1 at 6.4 eV, 1.6 at 7.2 eV and 0.60 at 9.5 eV.", "Spin–orbit coupling, which is left out, narrows the least direct gap by 0.14 eV, and may move the onsets by as much.", "The remaining notes are on the crystal's structure and ground state.", "The crystal's relaxation moved far from the starting structure."]}, "run_times": {"this_property": ["HSE06 single point with band energies (8 atoms, 98 k-points, bands at 3 k-points): 37 s on 16 vCPUs (AMD EPYC).", "r²SCAN single point with independent-particle optics (8 atoms, 5×5×5 k-mesh, 72 bands, k·p interpolation between the k-points): 38 s on 4 vCPUs (Intel Xeon).", "r²SCAN single point with independent-particle optics (8 atoms, 5×5×5 k-mesh, 1 k-point for the optics, 25 empty bands): 14 s on 4 vCPUs (Intel Xeon).", "Together these used 13 vCPU-minutes."]}}